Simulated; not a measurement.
{"formula": "AgCd2GaSe4", "space_group": "Pmn2_1", "property": "Seebeck coefficient against doping and temperature", "of": {"carriers": "electrons"}, "method": {"name": "Boltzmann equation at a constant relaxation time, on r²SCAN's bands with spin–orbit coupling and without rVV10", "program": "The DFT code and BoltzTraP2 26.3.1", "known_error": "In our tests on 18 doped crystals with gaps under 1 eV in r²SCAN, it missed 76 measured coefficients by 24 μV/K in the median, and nine in ten by under 100. Our checks add no k-points between the lines that a note describes, so a value can occasionally be off by several times what they show, above all where many bands cross near an edge, as in a supercell."}, "notes": ["Each mass is that of one parabolic band with as many electrons and the same conductivity or Seebeck coefficient.", "The values without an axis are for grains of all orientations side by side.", "While one sign of carrier conducts, the coefficient depends on how the relaxation time changes with energy, and not on its length. The second set of values has scattering in proportion to the density of states, which in doped crystals missed measurements by more, nearly always falling short, and sometimes had the wrong sign.", "The highest power factor is sought among the dopings of 10¹⁷ to 10²¹ per cm³ that give the coefficient the carriers' own sign, and leave the Fermi level within 0.5 eV of the gap.", "Doping only moves the Fermi level in the static crystal's bands, which is crude at 10²¹ per cm³. Phonon drag and polarons are left out, and whether the crystal can be so doped or so heated isn't calculated.", "The remaining notes are on the crystal's structure and ground state.", "r²SCAN+rVV10 puts Cu's and Ag's filled d levels too high, so such a compound's gap is typically 0.6 to 1.1 eV too narrow, and can close."], "values": {"net_doping_per_cm3": [1e+18, 1e+19, 1e+20, 1e+21], "seebeck_coefficient_microvolt_per_K": {"300 K": [-209, -70, null, null], "600 K": [-299, -129, null, null], "900 K": [-356, -176, -61, null]}, "seebeck_coefficient_with_scattering_by_density_of_states_microvolt_per_K": {"300 K": [-161, -36, null, null], "600 K": [-242, null, null, null], "900 K": [-293, -114, -13, null]}, "seebeck_coefficient_by_axis_microvolt_per_K": {"a": {"300 K": [null, null, null, null], "600 K": [-299, -129, null, null], "900 K": [-356, -176, -62, null]}, "b": {"300 K": [-208, -69, null, null], "600 K": [-298, -128, null, null], "900 K": [-355, -175, -61, null]}, "c": {"300 K": [-209, -70, null, null], "600 K": [-300, -130, null, null], "900 K": [-357, -176, -62, null]}}, "conductivity_over_relaxation_time_1e18_per_ohm_m_s": {"300 K": [0.25, 2.2, null, null], "600 K": [0.23, 2.1, null, null], "900 K": [0.21, 1.9, 13, null]}, "conductivity_over_relaxation_time_by_axis_1e18_per_ohm_m_s": {"a": {"300 K": [null, 2.1, null, null], "600 K": [0.22, 2.0, null, null], "900 K": [0.2, 1.8, 13, null]}, "b": {"300 K": [0.25, 2.1, null, null], "600 K": [0.22, 2.0, null, null], "900 K": [0.2, 1.9, 13, null]}, "c": {"300 K": [0.26, 2.3, null, null], "600 K": [0.24, 2.2, null, null], "900 K": [0.22, 2.0, 14, null]}}, "undoped_seebeck_coefficient_microvolt_per_K": {"600 K": -662, "900 K": -457}, "undoped_seebeck_coefficient_with_scattering_by_density_of_states_microvolt_per_K": {"600 K": -800, "900 K": -523}, "undoped_seebeck_coefficient_by_axis_microvolt_per_K": {"a": {"600 K": null, "900 K": -480}, "b": {"600 K": -571, "900 K": -414}, "c": {"600 K": -712, "900 K": -477}}, "undoped_conductivity_over_relaxation_time_1e18_per_ohm_m_s": {"600 K": 0.00034, "900 K": 0.015}, "undoped_conductivity_over_relaxation_time_by_axis_1e18_per_ohm_m_s": {"a": {"600 K": null, "900 K": 0.014}, "b": {"600 K": 0.00035, "900 K": 0.015}, "c": {"600 K": 0.00035, "900 K": 0.015}}, "undoped_carriers_of_each_sign_per_cm3": {"600 K": 1300000000000000.0, "900 K": 6.4e+16}, "fermi_level_above_the_conduction_band_bottom_eV": {"300 K": [0.01, 0.14, null, null], "600 K": [-0.04, 0.12, null, null], "900 K": [-0.12, 0.09, 0.5, null]}, "conductivity_mass_in_electron_masses": {"300 K": [0.11, 0.13, null, null], "600 K": [0.12, 0.14, null, null], "900 K": [0.14, 0.15, 0.21, null]}, "seebeck_mass_in_electron_masses": {"300 K": [0.1, 0.11, null, null], "600 K": [0.11, 0.12, null, null], "900 K": [0.12, 0.12, 0.15, null]}, "highest_power_factor_over_relaxation_time_1e10_W_per_m_K2_s": {"300 K": 1.2, "600 K": 3.4, "900 K": 6.2}, "doping_at_that_power_factor_per_cm3": {"300 K": 3e+18, "600 K": 9e+18, "900 K": 2e+19}, "seebeck_coefficient_at_that_power_factor_microvolt_per_K": {"300 K": -136, "600 K": -134, "900 K": -134}, "gap_of_these_bands_eV": 0.96}, "structure": {"cell": {"a": 8.481, "b": 7.217, "c": 6.912}, "sites": [["Ag", "2a", 0, 0.1579, 0], ["Cd", "4b", 0.2466, 0.3252, 0.495], ["Ga", "2a", 0, 0.8228, 0.4997], ["Se", "2a", 0, 0.1367, 0.6183], ["Se", "2a", 0, 0.822, 0.1513], ["Se", "4b", 0.2369, 0.6744, 0.6128]], "relaxed_in": "r²SCAN+rVV10", "starting_structure": "a calculated one from the Open Quantum Materials Database"}, "ground_state": {"method": "r²SCAN+rVV10", "program": "dft", "energy_above_hull_meV_per_atom": 2, "magnetic_order": "none"}, "notes_on_the_results": {"notes": ["The bands have a gap of 0.96 eV, against a gap of 1.02 eV without spin–orbit coupling.", "Within 0.3 eV of their bottom, the conduction bands have minima at Γ (one valley).", "The sums count the calculated bands' states within 1.2 eV of the band edges, with BoltzTraP2's limit on the Fermi function's argument (fd._FD_XMAX) set to 60. For the second set, our script finds the mean squared velocity at each energy in bins of 0.005 meV, on up to eight randomly shifted k-meshes.", "BoltzTraP2 interpolated the bands from 442 k-points that symmetry leaves distinct, and misses further points near the edges by about 1 meV. The crystal's lattice planes lie up to 8.5 Å apart, so each k-point near a band edge was put on a line of 12 across the zone, at right angles to those planes. As a check, the sums were repeated with lines of half as many, and with a Fourier series that is smoother from one line to the next, each time with other random shifts. That changes the given tables of Seebeck coefficients and conductivities by 5% or less, with a coefficient's size taken as at least 86 μV/K and at most 500. Any that it changes by over 5%, or doesn't give, is null, as is an axis's coefficient wherever its conductivity is. So is any mass or power factor that rests on one, or itself changes by over 10%, or whose best doping isn't settled.", "The undoped values hang on the gap, and the coefficient above all on the assumption that electrons and holes have the same relaxation time. At 600 and 900 K they hold only for a perfect crystal, since a real one's defects can outnumber so few carriers. At 300 K so few carriers cross the gap that they aren't given.", "A Seebeck coefficient is also null where the Fermi level would lie over 0.5 eV beyond the gap, which wasn't calculated."]}, "run_times": {"this_property": ["r²SCAN single point, 2 runs (16 atoms): 20 s (24 k-points) and 45 s (96 k-points) on 4 vCPUs (AMD EPYC).", "r²SCAN single point with band energies (16 atoms, 24 k-points, bands at 54 k-points): 28 s on 16 vCPUs (AMD EPYC).", "r²SCAN single point with band energies (16 atoms, 24 k-points, bands at 4 k-points): 25 s on 4 vCPUs (AMD EPYC).", "r²SCAN+SOC single point with band energies, 4 runs (16 atoms, 24 k-points): from 38 s (bands at 26 k-points) to 4.3 min (bands at 49 k-points) on 16 vCPUs, summing to 9.1 min.", "r²SCAN+SOC single point with band energies, 3 runs (16 atoms, 24 k-points, bands at 110 k-points): 2.8 to 8.4 min each on 16 vCPUs (Intel Xeon), summing to 17 min.", "BoltzTraP2, band interpolation and Boltzmann transport, 3 runs (16 atoms, 18 bands): from 24 s to 31 s (both of those: 442 irreducible k-points) on 4 vCPUs (AMD EPYC), summing to 85 s.", "BoltzTraP2, band interpolation and search for valleys (16 atoms, 18 bands, 118 irreducible k-points): 6 s on 4 vCPUs (Intel Xeon).", "Together these used 7.3 vCPU-hours."]}}